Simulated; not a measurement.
{"material": "GaN with Zr on 18.8% of the cation sites and compensating vacancies on 6.25% of the cation sites, stress-free", "wanted": "its permittivity, stiffness and piezoelectric constants", "series": ["Wurtzites with 9 Zr on cation sites and 3 cation vacancies, in a cell of 48 formula units, stress-free: the host changes", "GaN with 9 X on cation sites and 3 cation vacancies, in a cell of 48 formula units, stress-free: the element X changes", "GaN with 3n Zr on cation sites and n cation vacancies, in a cell of 48 formula units, stress-free: the number n changes"], "method": "Plane-wave PAW DFT in our DFT code, at 0 K, in a neutral periodic cell of 48 formula units, Ga36Zr9N48, with a smooth cutoff centred at 570 eV (510 in HSE06). Structures were searched with the learned potential PET-MAD, and relaxed on the forces of r²SCAN+rVV10. The cations are in one fixed quasi-random arrangement. Vacancies and guest anions are on the lowest sites that a search of the stress-free phase found. The cell's a and c are relaxed, and it keeps its hexagonal shape. Values in r²SCAN, PBEsol, LDA and HSE06 are each relaxed again in that functional, on its own lattice. Gaps are between the last filled and the first empty level on four k-points that include Γ, after a search for lower electronic states. Optical permittivities and Born charges are by perturbation theory, on k-points that our DFT code refines. The ions' harmonic response, the stiffness and the Berry phases are by finite differences on a shifted 2×2×2 k-mesh, and in HSE06 on those four points.", "definitions": "Permittivities are relative and at fixed strain, stiffnesses are at fixed field, and piezoelectric constants are the proper ones. All are those of one domain, with no part from moving walls, hopping defects or a change of phase. Axis 3 is c, from a cation to the anion that it bonds along c, and the tensors are averaged about it. d33f = e33/C33 and e31f = e31 − e33·C13/C33 are a clamped film's, kt² = e33²/(e33² + ε₀·ε33·C33), and the sound speed is the longitudinal one at open circuit. The effective polar frequency is that at which one vibration with all the Born charges' strength would give the ions' part of the permittivity. The shifts are means along axis 3, for a field or a strain along it, and linearity is tested only there. Coordinations are Hoppe's effective ones.", "known_errors": ["Mean errors of r²SCAN+rVV10 against measurements at room temperature, with marks that were set beforehand: undoped wurtzites' stiffness, 5% on 15 values (mark 10%); undoped wurtzites' piezoelectric constants, 17% on 6 values (mark 20%); undoped wurtzites' static permittivity, 8% on 5 values (mark 15%); d33 in wurtzite alloys other than AlScN, 57% on 4 values (mark 30%), which misses; their gain in d33, 37% on 6 changes with doping (mark 50%); wurtzites' optical permittivity, 12% on 11 values (mark 10%) and 37% on 5 changes with doping (mark 50%), which misses.", "For GaN alone, the sizes were off by these amounts: static permittivity +0 to +1% (2 values); stiffness −2 to +5% (5 values); optical permittivity +1% (1 value).", "Most alloys' measured values are films' or resonators', and laboratories differ by up to about half, so that error may not all be the method's. Strained films, GaN's piezoelectric constants and hosts other than AlN, GaN and ZnO weren't checked against measurements.", "Against denser k-meshes, in three alloys, the semilocal permittivities, stiffnesses and e33 moved by 0.2% at most, and the shears' e by under 2%.", "In 8 polar cells VASP, along our DFT code's patterns of shifts, differed on average by 12.6% in the ions' part of ε33, 1.2% in e33 and 0.3% in C33.", "In 12 nitride alloys, the standard deviation between two or three quasi-random arrangements was 0 to 8% in e33, 1 to 12% in d33f and 0 to 5% in ε33."], "phases": {"wurtzite": {"static_permittivity_33": {"r²SCAN+rVV10": 18.95, "PBEsol": 19.5, "LDA": 17.69}, "static_permittivity_11": {"r²SCAN+rVV10": 11.46, "PBEsol": 12.18, "LDA": 11.8}, "optical_permittivity_33": {"r²SCAN+rVV10": 6.03, "PBEsol": 6.6, "LDA": 6.47}, "optical_permittivity_11": {"r²SCAN+rVV10": 5.86, "PBEsol": 6.37, "LDA": 6.27}, "e33_C_per_m2": {"r²SCAN+rVV10": 0.64, "PBEsol": 0.78, "LDA": 0.83}, "e31_C_per_m2": {"r²SCAN+rVV10": -0.21, "PBEsol": -0.16, "LDA": -0.25}, "e15_C_per_m2": {"r²SCAN+rVV10": -0.38, "PBEsol": -0.37, "LDA": -0.4}, "d33_pm_per_V": {"r²SCAN+rVV10": 3.2, "PBEsol": 3.8, "LDA": 4.0}, "d31_pm_per_V": {"r²SCAN+rVV10": -1.3, "PBEsol": -1.4, "LDA": -1.7}, "d15_pm_per_V": {"r²SCAN+rVV10": -5.4, "PBEsol": -5.6, "LDA": -5.7}, "d33f_pm_per_V": {"r²SCAN+rVV10": 2.25, "PBEsol": 2.85, "LDA": 2.84}, "e31f_C_per_m2": {"r²SCAN+rVV10": -0.43, "PBEsol": -0.43, "LDA": -0.54}, "thickness_coupling_kt2_percent": {"r²SCAN+rVV10": 0.9, "PBEsol": 1.3, "LDA": 1.5}, "C33_GPa": {"r²SCAN+rVV10": 286, "PBEsol": 273, "LDA": 292}, "C11_GPa": {"r²SCAN+rVV10": 268, "PBEsol": 253, "LDA": 267}, "C12_GPa": {"r²SCAN+rVV10": 125, "PBEsol": 117, "LDA": 126}, "C13_GPa": {"r²SCAN+rVV10": 99, "PBEsol": 94, "LDA": 101}, "C44_GPa": {"r²SCAN+rVV10": 71, "PBEsol": 67, "LDA": 70}, "sound_speed_along_c_km_per_s": {"r²SCAN+rVV10": 7.07, "PBEsol": 6.93, "LDA": 7.07}, "gap_eV": {"r²SCAN+rVV10": 1.89, "PBEsol": 1.45, "LDA": 1.6}, "lattice_constants_A": {"r²SCAN+rVV10": [3.271, 5.176], "PBEsol": [3.274, 5.18], "LDA": [3.245, 5.137]}, "no_value": {"r²SCAN": "It had 1 of its 24 columns turn over. It ended with a mean buckling of 0.55 Å, 0 columns flat, and its atoms 0.12 Å rms sideways from their sites.", "HSE06": "It had 1 of its 24 columns turn over. It ended with a mean buckling of 0.54 Å, 0 columns flat, and its atoms 0.12 Å rms sideways from their sites."}, "what_explains_them_in_r²SCAN+rVV10": {"c_over_a": 1.582, "mean_u": 0.3946, "least_and_most_buckling_of_a_column_A": [-0.15, 0.72], "volume_per_cation_site_A3": 23.99, "density_g_per_cm3": 5.774, "by_element": {"Ga": {"coordination": 4.0, "bond_A": 1.949, "bader_charge_e": 1.66, "born_charge_11_33_e": [2.72, 2.8], "shift_against_N_pm_per_MV_per_cm": 0.35, "shift_against_N_pm_per_percent_of_strain": 0.79}, "Zr": {"coordination": 4.0, "bond_A": 2.081, "bader_charge_e": 2.32, "born_charge_11_33_e": [3.91, 4.62], "shift_against_N_pm_per_MV_per_cm": 1.44, "shift_against_N_pm_per_percent_of_strain": 0.58}, "N": {"coordination": 3.7, "bond_A": 1.968, "bader_charge_e": -1.68, "born_charge_11_33_e": [-2.77, -2.96]}}, "largest_shear_stress_that_the_held_shape_leaves_GPa": 0.9, "vacancies'_and_guest_anions'_sites": [{"what": "cation vacancy", "bonded_sites": ["N", "N", "N", "N"], "nearest_dopant_A": 3.2, "nearest_vacancy_A": 3.2}, {"what": "cation vacancy", "bonded_sites": ["N", "N", "N", "N"], "nearest_dopant_A": 3.2, "nearest_vacancy_A": 3.2}, {"what": "cation vacancy", "bonded_sites": ["N", "N", "N", "N"], "nearest_dopant_A": 3.2, "nearest_vacancy_A": 5.6}], "effective_polar_frequency_11_33_per_cm": [501, 353], "ions'_part_of_the_permittivity_33": {"linear": 12.92, "between fields of ±1 MV/cm": 14.06}, "with_the_ions_clamped": {"e33_C_per_m2": -0.81, "C33_GPa": 403}, "ions'_part_of_e33_C_per_m2": {"linear": 1.45, "between strains of ±0.5%": 1.38}}}}, "changes": {"from": "GaN, stress-free", "the wurtzite phase's static permittivity along c": {"r²SCAN+rVV10": 8.41, "PBEsol": 8.31, "LDA": 6.99, "methods_agree_on_the_sign": "yes"}, "the wurtzite phase's e33, in C/m²": {"r²SCAN+rVV10": -0.15, "PBEsol": 0.03, "LDA": 0.02, "methods_agree_on_the_sign": "no"}, "the wurtzite phase's d33 with its plane clamped, in pm/V": {"r²SCAN+rVV10": 0.29, "PBEsol": 0.89, "LDA": 0.86, "methods_agree_on_the_sign": "yes"}, "the wurtzite phase's thickness coupling kt², in %": {"r²SCAN+rVV10": -0.7, "PBEsol": -0.2, "LDA": -0.2, "methods_agree_on_the_sign": "yes"}, "the wurtzite phase's C33, in GPa": {"r²SCAN+rVV10": -118, "PBEsol": -109, "LDA": -117, "methods_agree_on_the_sign": "yes"}}, "r²SCAN+rVV10_structure_of_the_wurtzite_phase": {"cell_A": [[9.814, 0.0, 0.0], [0.0, 11.332, 0.0], [0.0, 0.0, 10.353]], "fractional_positions": {"Ga": "0.0002 0.0035 0.0044; 0.1628 0.2572 0.9995; 0.9995 0.1630 0.2523; 0.1601 0.4112 0.2520; 0.9962 0.9991 0.5059; 0.1601 0.2477 0.5062; 0.9992 0.1670 0.7547; 0.1602 0.4113 0.7572; 0.0078 0.5005 0.9990; 0.1514 0.7600 0.9996; 0.9998 0.6679 0.2557; 0.1496 0.9149 0.2561; 0.9969 0.4979 0.5089; 0.1635 0.7469 0.5031; 0.9953 0.6651 0.7523; 0.1653 0.9222 0.7506; 0.4991 0.2620 0.0023; 0.3298 0.1828 0.2517; 0.5088 0.2448 0.5022; 0.3282 0.1584 0.7505; 0.5050 0.7549 0.9969; 0.5015 0.7504 0.5077; 0.4979 0.9207 0.7401; 0.8363 0.2524 0.9995; 0.6614 0.1565 0.2506; 0.6747 0.9976 0.5046; 0.8343 0.2468 0.5047; 0.6715 0.1643 0.7524; 0.8393 0.4172 0.7612; 0.6628 0.4994 0.9979; 0.8392 0.7477 0.0027; 0.8376 0.9189 0.2563; 0.6783 0.5013 0.5127; 0.8368 0.7509 0.5069; 0.6752 0.6712 0.7563; 0.8398 0.9157 0.7520", "Zr": "0.3374 0.0080 0.0301; 0.3403 0.9964 0.4545; 0.5006 0.4104 0.7315; 0.3285 0.6543 0.1942; 0.3373 0.4953 0.4556; 0.3266 0.6623 0.7685; 0.6736 0.0024 0.0017; 0.8320 0.4143 0.2460; 0.6646 0.6734 0.2523", "N": "0.9971 0.0019 0.1925; 0.1586 0.2508 0.1901; 0.9984 0.1621 0.4428; 0.1449 0.4063 0.4443; 0.9995 0.0025 0.6938; 0.1647 0.2457 0.6928; 0.9978 0.1650 0.9427; 0.1522 0.4107 0.9374; 0.0082 0.5071 0.1897; 0.1490 0.7577 0.1886; 0.9982 0.6625 0.4453; 0.1500 0.9079 0.4449; 0.9988 0.5007 0.6951; 0.1576 0.7542 0.6954; 0.9992 0.6660 0.9400; 0.1645 0.9235 0.9437; 0.3100 0.0073 0.2284; 0.4978 0.2078 0.1726; 0.3349 0.1839 0.4411; 0.5171 0.4122 0.4978; 0.3284 0.9969 0.6839; 0.4995 0.2278 0.6920; 0.3289 0.1726 0.9398; 0.5206 0.4113 0.9253; 0.3296 0.4883 0.2536; 0.5012 0.7504 0.1804; 0.3346 0.6803 0.4399; 0.5155 0.9120 0.4682; 0.3167 0.4980 0.6863; 0.5040 0.7480 0.7013; 0.3255 0.6804 0.9676; 0.4954 0.9173 0.9355; 0.6879 0.9997 0.1904; 0.8326 0.2396 0.1894; 0.6713 0.1623 0.4421; 0.8337 0.4144 0.4483; 0.6740 0.9983 0.6990; 0.8343 0.2519 0.6935; 0.6721 0.1757 0.9380; 0.8365 0.4195 0.9505; 0.6757 0.5082 0.1830; 0.8444 0.7562 0.1912; 0.6689 0.6656 0.4558; 0.8366 0.9137 0.4457; 0.6847 0.5089 0.7004; 0.8367 0.7526 0.6938; 0.6705 0.6704 0.9443; 0.8472 0.9099 0.9398"}}, "run_times": ["one phase's search with PET-MAD, and its r²SCAN+rVV10 relaxations in our DFT code, 2 runs (93 atoms): 701 to 1,792 s each on 8 vCPUs (AMD EPYC).", "r²SCAN+rVV10 relaxations and responses to fields and strains, for 1 phase, in our DFT code (93 atoms): 116 s on one H200.", "the phases relaxed again in r²SCAN, in our DFT code, with steps from PET-MAD (93 atoms): 62 s on 8 vCPUs (AMD EPYC).", "the phases relaxed again in PBEsol, in our DFT code, with steps from PET-MAD (93 atoms): 60 s on 8 vCPUs (AMD EPYC).", "PBEsol relaxations and responses to fields and strains, for 1 phase, in our DFT code (93 atoms): 69 s on one H200.", "the phases relaxed again in LDA, in our DFT code, with steps from PET-MAD (93 atoms): 62 s on 8 vCPUs (AMD EPYC).", "LDA relaxations and responses to fields and strains, for 1 phase, in our DFT code (93 atoms): 63 s on one H200.", "HSE06 relaxations and responses to fields and strains, for 1 phase, in our DFT code (93 atoms): 249 s on one H200."]}